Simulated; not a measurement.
{"material": "amorphous C₆₈H₃₂ at 1.969 g/cm³", "family": "covalent amorphous films", "design": {"base": "C", "second": "H", "second_percent": 32, "third": null, "third_percent": 0, "fourth": null, "fourth_percent": 0, "packing": 72}, "nominal_atomic_percent": {"C": 68.0, "H": 32.0}, "method": "One cell of this glass, which learned potentials quenched from the melt and DFT then relaxed. One cell's values scatter about the glass's. Springs hindered gas molecules from forming while it was hot, and where there is Si they also hinder any O from bonding to C or H. The density is an input. So fast a quench leaves far more dangling bonds than a real film has, and the composition may really crystallise or unmix. VASP then calculated the cells in r²SCAN+rVV10 at one k-point, without spin. A cell counts as relaxed if no force is over 0.15 eV/Å. A learned potential proposes how the ions follow a strain or a field, and directions in which it slides are pinned. That can leave one cell's modulus a fifth too high. The moduli are Voigt's averages, an upper bound. Neighbours are counted within 0.4 Å of the sum of their covalent radii but not across four-membered rings, and their means are over the atoms other than hydrogen. The mean bond length averages each kind of bond's median, and leaves out bonds to hydrogen. The formation energy is from the elements' crystals and molecules, whose runs had their own cutoff and k-meshes, with no correction. The electrons' responses are plain r²SCAN's. The spectrum is of independent electrons on a finer mesh, with the empty bands raised by HSE06's shift. The index is at 633 nm, from ε∞ in a finite field, with that spectrum's dispersion. A defect's absorption can pull a cell's index below √ε∞.", "check_against_measurements": {"summary": "Against measurements on deposited films, at their measured densities, this method's mean error, and its root-mean-square error in a change, were: Young's modulus 15% high and 31% (9 cases, and 4 with no value); index 31% high and 76% (10 cases, and 7 with no value); dielectric constant κ 4% low and 23% (13 cases, and 1 with no value). Over amorphous materials of all sorts, they were 1% high and 2% for 50 bond lengths, and 1% high and 13% for 53 coordination numbers. The index did no better than predicting no change. No formation energy or thermal conductivity was compared.", "properties": {"Young's modulus": {"bar": "missed, with an error in a change of 31%, against a bar of 22% and 143% for predicting no change", "least_change_taken_as_resolved": "37%"}, "dielectric constant κ": {"bar": "missed, with an error in a change of 23%, against a bar of 15% and 40% for predicting no change", "least_change_taken_as_resolved": "27%"}, "mean bond length": {"bar": "missed, with an error in a change of 2.7% among films, against a bar of 2% and 22% for predicting no change", "least_change_taken_as_resolved": "4%"}, "mean coordination number": {"bar": "missed, with an error in a change of 13% (15% among films), against a bar of 10% and 69% for predicting no change", "least_change_taken_as_resolved": "17%"}}, "failed": {"refractive index": "an error in a change of 76%, against a bar of 3.5% and 18% for predicting no change"}}, "atoms_in_the_cell": {"C": 90, "H": 42}, "density_g_per_cm3": 1.969, "youngs_modulus_gpa": 141.815, "mean_coordination": 3.244, "mean_bond_length_angstrom": 1.437, "formation_energy_ev_per_atom": 0.217, "pressure_gpa": 6.451, "bulk_modulus_gpa": 108.711, "shear_modulus_gpa": 55.285, "failures": [], "structure_from_the_learned_potential": {"cubic_cell_side_angstrom": 9.821, "positions_angstrom": {"C": [[3.338, 4.68, 8.553], [1.839, 3.926, 7.027], [0.905, 0.907, 5.329], [2.973, 8.841, 4.243], [7.242, 0.552, 1.984], [2.082, 8.625, 7.896], [6.603, 1.68, 4.391], [5.849, 3.42, 2.494], [8.093, 9.732, 6.796], [5.228, 4.433, 6.468], [6.208, 9.327, 8.372], [5.579, 4.067, 7.775], [4.822, 2.893, 3.278], [6.629, 9.745, 0.915], [7.079, 3.665, 3.13], [3.817, 0.611, 0.562], [0.289, 2.665, 8.525], [1.175, 3.816, 8.326], [3.19, 2.805, 0.031], [2.892, 5.032, 7.152], [7.481, 5.49, 0.64], [0.497, 8.544, 4.184], [6.892, 9.038, 7.146], [3.02, 7.604, 7.664], [2.254, 2.757, 4.821], [7.976, 4.717, 2.903], [9.387, 7.526, 1.264], [6.001, 6.937, 4.113], [8.837, 4.544, 5.157], [2.313, 6.43, 7.17], [1.624, 2.956, 6.102], [8.683, 9.282, 5.604], [0.787, 8.44, 1.319], [5.291, 7.244, 6.883], [8.192, 3.327, 5.264], [2.031, 1.326, 4.404], [9.615, 6.156, 1.938], [0.192, 2.95, 2.346], [3.667, 3.718, 3.05], [9.699, 2.518, 0.019], [8.168, 0.798, 9.077], [1.199, 5.624, 1.495], [1.945, 7.925, 2.158], [6.885, 7.67, 5.055], [4.655, 3.369, 0.18], [4.576, 0.664, 4.572], [6.517, 0.663, 3.244], [4.002, 4.723, 2.13], [5.114, 2.075, 4.496], [4.82, 9.023, 8.505], [6.994, 0.079, 9.402], [0.168, 9.585, 5.087], [7.967, 6.385, 9.413], [8.692, 0.823, 7.763], [2.567, 0.129, 8.322], [6.356, 8.053, 6.297], [6.893, 3.469, 8.062], [1.82, 8.106, 3.736], [3.142, 0.319, 4.442], [9.198, 1.891, 2.648], [5.26, 4.272, 1.43], [2.279, 6.505, 1.839], [4.35, 7.97, 7.716], [3.996, 4.897, 6.174], [0.995, 6.806, 7.074], [5.925, 7.137, 2.789], [0.735, 1.842, 6.336], [0.408, 3.363, 1.035], [9.772, 1.744, 7.521], [6.091, 5.333, 0.783], [8.744, 5.199, 3.958], [1.347, 4.449, 0.787], [4.763, 6.98, 1.806], [8.845, 7.337, 9.716], [8.402, 1.3, 1.667], [8.361, 5.318, 1.706], [5.329, 6.541, 0.438], [7.363, 2.901, 4.267], [3.582, 6.056, 2.014], [4.6, 4.169, 8.752], [2.288, 4.026, 9.459], [3.791, 9.799, 9.201], [5.347, 0.054, 3.449], [2.666, 3.781, 4.046], [0.863, 8.161, 7.489], [9.582, 6.32, 3.504], [9.26, 7.679, 4.041], [8.765, 1.512, 0.32], [2.812, 1.645, 0.938], [8.174, 8.173, 4.834]], "H": [[1.795, 1.314, 0.76], [4.719, 6.755, 6.122], [0.5, 9.428, 1.676], [2.779, 8.568, 1.879], [9.127, 8.059, 8.978], [6.878, 1.155, 5.303], [7.54, 6.341, 8.418], [8.32, 2.696, 6.118], [0.562, 4.726, 8.47], [9.775, 8.705, 7.482], [3.863, 8.228, 4.338], [2.902, 1.891, 1.986], [3.808, 5.278, 5.189], [5.184, 6.387, 4.548], [9.491, 4.887, 5.937], [4.889, 2.644, 5.392], [5.983, 4.429, 5.693], [5.754, 6.429, 7.453], [6.964, 2.491, 7.587], [4.942, 0.26, 5.531], [4.481, 6.405, 9.594], [2.258, 4.764, 4.259], [1.638, 1.32, 3.381], [3.321, 2.323, 8.878], [8.594, 8.002, 1.852], [0.147, 6.213, 6.795], [5.788, 9.108, 1.088], [0.759, 6.109, 3.879], [0.69, 3.472, 3.14], [1.784, 0.695, 8.81], [1.18, 8.554, 0.308], [5.354, 2.539, 0.078], [1.959, 7.112, 4.166], [2.862, 0.702, 7.428], [6.734, 7.7, 2.335], [9.118, 1.541, 3.661], [4.895, 9.145, 2.821], [5.98, 7.3, 0.024], [4.371, 7.984, 1.643], [7.702, 4.073, 7.65], [7.082, 3.341, 9.121], [4.666, 0.586, 1.214]]}}, "structure_relaxed_by_dft": {"cubic_cell_side_angstrom": 9.821, "positions_angstrom": {"C": [[3.323, 4.679, 8.535], [1.845, 3.944, 7.022], [0.91, 0.899, 5.326], [2.988, 8.819, 4.227], [7.259, 0.546, 1.997], [2.078, 8.654, 7.921], [6.61, 1.67, 4.414], [5.87, 3.384, 2.473], [8.085, 9.732, 6.785], [5.223, 4.45, 6.452], [6.206, 9.324, 8.377], [5.58, 4.107, 7.766], [4.836, 2.897, 3.281], [6.621, 9.755, 0.919], [7.103, 3.628, 3.119], [3.804, 0.608, 0.605], [0.288, 2.656, 8.516], [1.166, 3.818, 8.327], [3.161, 2.801, 0.025], [2.872, 5.07, 7.14], [7.479, 5.5, 0.629], [0.509, 8.526, 4.184], [6.904, 9.022, 7.147], [3.015, 7.624, 7.662], [2.274, 2.741, 4.839], [8.009, 4.678, 2.89], [9.38, 7.541, 1.266], [6.006, 6.92, 4.114], [8.884, 4.529, 5.159], [2.305, 6.472, 7.148], [1.652, 2.941, 6.12], [8.683, 9.269, 5.593], [0.784, 8.463, 1.317], [5.295, 7.239, 6.91], [8.212, 3.317, 5.271], [2.045, 1.307, 4.406], [9.614, 6.169, 1.922], [0.218, 2.954, 2.335], [3.68, 3.73, 3.071], [9.694, 2.519, 0.009], [8.164, 0.798, 9.074], [1.185, 5.647, 1.466], [1.947, 7.941, 2.14], [6.896, 7.633, 5.064], [4.63, 3.363, 0.167], [4.591, 0.642, 4.591], [6.546, 0.639, 3.267], [3.987, 4.709, 2.113], [5.116, 2.064, 4.494], [4.821, 9.048, 8.502], [6.987, 0.084, 9.405], [0.17, 9.571, 5.084], [7.96, 6.41, 9.41], [8.678, 0.834, 7.746], [2.577, 0.159, 8.338], [6.375, 8.02, 6.314], [6.892, 3.49, 8.057], [1.829, 8.094, 3.722], [3.156, 0.295, 4.445], [9.226, 1.896, 2.649], [5.263, 4.266, 1.424], [2.27, 6.518, 1.812], [4.339, 7.996, 7.701], [3.978, 4.91, 6.156], [0.978, 6.851, 7.083], [5.926, 7.121, 2.782], [0.741, 1.837, 6.329], [0.379, 3.391, 1.016], [9.75, 1.749, 7.512], [6.092, 5.326, 0.758], [8.794, 5.161, 3.95], [1.324, 4.467, 0.763], [4.759, 6.975, 1.803], [8.831, 7.372, 9.72], [8.412, 1.297, 1.674], [8.368, 5.294, 1.694], [5.317, 6.542, 0.421], [7.38, 2.884, 4.278], [3.564, 6.053, 1.986], [4.579, 4.168, 8.741], [2.264, 4.025, 9.438], [3.802, 0.002, 9.224], [5.387, 0.014, 3.486], [2.676, 3.785, 4.071], [0.859, 8.206, 7.512], [9.597, 6.305, 3.49], [9.269, 7.658, 4.037], [8.769, 1.506, 0.317], [2.792, 1.649, 0.959], [8.184, 8.151, 4.836]], "H": [[1.772, 1.309, 0.783], [4.74, 6.712, 6.156], [0.488, 9.447, 1.687], [2.79, 8.575, 1.864], [9.115, 8.099, 8.982], [6.869, 1.152, 5.339], [7.524, 6.366, 8.417], [8.323, 2.696, 6.138], [0.517, 4.711, 8.469], [9.779, 8.767, 7.52], [3.879, 8.198, 4.289], [2.862, 1.919, 2.006], [3.801, 5.326, 5.178], [5.178, 6.381, 4.551], [9.537, 4.877, 5.941], [4.856, 2.627, 5.396], [5.993, 4.466, 5.687], [5.751, 6.446, 7.533], [6.939, 2.512, 7.567], [4.935, 0.284, 5.579], [4.47, 6.415, 9.568], [2.261, 4.764, 4.309], [1.655, 1.317, 3.379], [3.276, 2.304, 8.878], [8.595, 8.021, 1.872], [0.128, 6.234, 6.846], [5.777, 9.116, 1.094], [0.786, 6.103, 3.85], [0.758, 3.462, 3.116], [1.791, 0.725, 8.827], [1.163, 8.593, 0.299], [5.327, 2.526, 0.08], [1.966, 7.084, 4.134], [2.873, 0.736, 7.442], [6.745, 7.663, 2.312], [9.154, 1.545, 3.663], [4.938, 9.086, 2.874], [5.97, 7.314, 0.025], [4.36, 7.983, 1.645], [7.714, 4.09, 7.66], [7.066, 3.344, 9.119], [4.633, 0.555, 1.292]]}}, "run_times": ["melt and quenches on learned NEPs in LAMMPS, and an anneal on PET-MAD-S 1.6, 6 runs (131 to 132 atoms): 6,972 to 8,831 s each on 4 vCPUs (AMD EPYC).", "r²SCAN+rVV10 relaxation in VASP, 5 runs (131 to 132 atoms): 279 to 1,771 s each on 16 vCPUs (AMD EPYC, Intel Xeon).", "a step, with no result, 3 runs: 52 to 192 s each on 16 vCPUs (AMD EPYC).", "r²SCAN+rVV10 elastic constants in VASP, 5 runs (131 to 132 atoms): 604 to 3,308 s each on 16 vCPUs (AMD EPYC, Intel Xeon).", "HSE06 levels in VASP, 3 runs (131 atoms): 63 to 407 s each on 16 vCPUs (AMD EPYC, Intel Xeon).", "r²SCAN optical spectrum in VASP, 3 runs (131 atoms): 272 to 1,010 s each on 16 vCPUs (AMD EPYC, Intel Xeon)."]}